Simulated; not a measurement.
{"formula": "Ba2SiS4", "space_group": "Pnma", "property": "infrared spectrum", "method": {"name": "r²SCAN+rVV10, from the harmonic vibrations at Γ and the Born charges, with the response to a field in r²SCAN", "program": "dft", "known_error": "In our tests of r²SCAN on 200 measured infrared and Raman lines of 41 crystals, half of the frequencies were within 1.6% and nine in ten within 7%, soft ones worst, but no intensity was compared with a measurement."}, "notes": ["By symmetry, the optical modes are 13Ag + 8B1g + 13B2g + 8B3g, seen in Raman spectra alone; 12B1u + 7B2u + 12B3u, seen in infrared spectra alone; and 8Au, seen in neither.", "The lines are at their harmonic, transverse frequencies. Stability away from Γ wasn't calculated. Intensities are areas, averaged over directions and for a mole of the formula as it's written. A relative one has the largest as 100, and is null where symmetry forbids the line. Brackets give the direction of the field that is absorbed. Only the main shares of the kinetic energy are given. A line with no motion named may still stretch bonds.", "The remaining notes are on the crystal's structure and ground state.", "The gap in r²SCAN+rVV10 is typically 20 to 30% too narrow, by our tests."], "caution": "Some of these results are doubtful; see the notes after them.", "structure": {"cell": {"a": 8.924, "b": 6.758, "c": 12.035}, "sites": [["Ba", "4c", 0.0204, 0.25, 0.1709], ["Ba", "4c", 0.367, 0.25, 0.911], ["Si", "4c", 0.2677, 0.25, 0.5759], ["S", "4c", 0.003, 0.25, 0.9024], ["S", "4c", 0.1911, 0.25, 0.409], ["S", "8d", 0.1747, 0.5058, 0.6475]], "relaxed_in": "r²SCAN+rVV10", "starting_structure": "a calculated one from the Materials Project"}, "values": {"infrared_active_lines": 31, "strongest_line_cm-1": 542, "its_intensity_km_per_mol": 630, "total_intensity_km_per_mol": 2821, "highest_polar_longitudinal_frequency_cm-1": 577, "lines": [{"frequency_cm-1": 33, "symmetry": "B1u (∥ c)", "relative_intensity": 1, "raman_active": false, "kinetic_energy": "Ba 65%, S 29%"}, {"frequency_cm-1": 34, "symmetry": "Ag", "relative_intensity": null, "raman_active": true, "kinetic_energy": "Ba 66%, S 31%"}, {"frequency_cm-1": 41, "symmetry": "B2g", "relative_intensity": null, "raman_active": true, "kinetic_energy": "Ba 81%, S 18%"}, {"frequency_cm-1": 41, "symmetry": "B3u (∥ a)", "relative_intensity": 1, "raman_active": false, "kinetic_energy": "Ba 92%"}, {"frequency_cm-1": 42, "symmetry": "Au", "relative_intensity": null, "raman_active": false, "kinetic_energy": "Ba 67%, S 28%"}, {"frequency_cm-1": 51, "symmetry": "B1g", "relative_intensity": null, "raman_active": true, "kinetic_energy": "Ba 94%"}, {"frequency_cm-1": 55, "symmetry": "B3g", "relative_intensity": null, "raman_active": true, "kinetic_energy": "Ba 77%, S 23%"}, {"frequency_cm-1": 57, "symmetry": "Au", "relative_intensity": null, "raman_active": false, "kinetic_energy": "Ba 90%"}, {"frequency_cm-1": 60, "symmetry": "B1u (∥ c)", "relative_intensity": 5, "raman_active": false, "kinetic_energy": "Ba 80%, S 17%"}, {"frequency_cm-1": 61, "symmetry": "B3g", "relative_intensity": null, "raman_active": true, "kinetic_energy": "S 78%, Ba 22%", "motion": "turns SiS₄ groups"}, {"frequency_cm-1": 64, "symmetry": "B1g", "relative_intensity": null, "raman_active": true, "kinetic_energy": "S 51%, Ba 43%"}, {"frequency_cm-1": 64, "symmetry": "Ag", "relative_intensity": null, "raman_active": true, "kinetic_energy": "Ba 86%"}, {"frequency_cm-1": 67, "symmetry": "B2u (∥ b)", "relative_intensity": 13, "raman_active": false, "kinetic_energy": "S 69%, Ba 28%"}, {"frequency_cm-1": 71, "symmetry": "B3g", "relative_intensity": null, "raman_active": true, "kinetic_energy": "Ba 90%"}, {"frequency_cm-1": 72, "symmetry": "B2u (∥ b)", "relative_intensity": 1, "raman_active": false, "kinetic_energy": "Ba 82%, S 18%"}, {"frequency_cm-1": 73, "symmetry": "B2g", "relative_intensity": null, "raman_active": true, "kinetic_energy": "Ba 91%"}, {"frequency_cm-1": 74, "symmetry": "Au", "relative_intensity": null, "raman_active": false, "kinetic_energy": "S 70%, Ba 25%"}, {"frequency_cm-1": 76, "symmetry": "Ag", "relative_intensity": null, "raman_active": true, "kinetic_energy": "Ba 94%"}, {"frequency_cm-1": 77, "symmetry": "B3u (∥ a)", "relative_intensity": 0, "raman_active": false, "kinetic_energy": "Ba 88%"}, {"frequency_cm-1": 80, "symmetry": "Ag", "relative_intensity": null, "raman_active": true, "kinetic_energy": "Ba 78%, S 17%"}, {"frequency_cm-1": 89, "symmetry": "B2u (∥ b)", "relative_intensity": 23, "raman_active": false, "kinetic_energy": "S 79%, Ba 17%"}, {"frequency_cm-1": 90, "symmetry": "B2g", "relative_intensity": null, "raman_active": true, "kinetic_energy": "Ba 85%"}, {"frequency_cm-1": 90, "symmetry": "B3u (∥ a)", "relative_intensity": 4, "raman_active": false, "kinetic_energy": "Ba 92%"}, {"frequency_cm-1": 90, "symmetry": "B1g", "relative_intensity": null, "raman_active": true, "kinetic_energy": "Ba 51%, S 49%"}, {"frequency_cm-1": 103, "symmetry": "B2g", "relative_intensity": null, "raman_active": true, "kinetic_energy": "Ba 85%"}, {"frequency_cm-1": 105, "symmetry": "Au", "relative_intensity": null, "raman_active": false, "kinetic_energy": "S 90%", "motion": "turns SiS₄ groups"}, {"frequency_cm-1": 106, "symmetry": "B1u (∥ c)", "relative_intensity": 5, "raman_active": false, "kinetic_energy": "Ba 77%, S 22%"}, {"frequency_cm-1": 108, "symmetry": "B3g", "relative_intensity": null, "raman_active": true, "kinetic_energy": "S 81%, Si 16%", "motion": "shifts SiS₄ groups"}, {"frequency_cm-1": 112, "symmetry": "Ag", "relative_intensity": null, "raman_active": true, "kinetic_energy": "S 52%, Ba 41%"}, {"frequency_cm-1": 113, "symmetry": "B1u (∥ c)", "relative_intensity": 22, "raman_active": false, "kinetic_energy": "Ba 50%, S 45%"}, {"frequency_cm-1": 114, "symmetry": "B1g", "relative_intensity": null, "raman_active": true, "kinetic_energy": "S 81%", "motion": "shifts SiS₄ groups"}, {"frequency_cm-1": 123, "symmetry": "B2g", "relative_intensity": null, "raman_active": true, "kinetic_energy": "S 72%, Ba 16%", "motion": "shifts SiS₄ groups"}, {"frequency_cm-1": 124, "symmetry": "B3g", "relative_intensity": null, "raman_active": true, "kinetic_energy": "S 93%", "motion": "turns SiS₄ groups"}, {"frequency_cm-1": 126, "symmetry": "Au", "relative_intensity": null, "raman_active": false, "kinetic_energy": "S 87%", "motion": "turns SiS₄ groups"}, {"frequency_cm-1": 127, "symmetry": "B3u (∥ a)", "relative_intensity": 13, "raman_active": false, "kinetic_energy": "S 80%, Ba 18%", "motion": "turns SiS₄ groups"}, {"frequency_cm-1": 130, "symmetry": "B2u (∥ b)", "relative_intensity": 11, "raman_active": false, "kinetic_energy": "S 90%", "motion": "turns SiS₄ groups"}, {"frequency_cm-1": 131, "symmetry": "B1u (∥ c)", "relative_intensity": 12, "raman_active": false, "kinetic_energy": "S 61%, Ba 37%"}, {"frequency_cm-1": 134, "symmetry": "Ag", "relative_intensity": null, "raman_active": true, "kinetic_energy": "S 75%, Ba 16%"}, {"frequency_cm-1": 136, "symmetry": "B1g", "relative_intensity": null, "raman_active": true, "kinetic_energy": "S 97%", "motion": "turns SiS₄ groups"}, {"frequency_cm-1": 139, "symmetry": "B2g", "relative_intensity": null, "raman_active": true, "kinetic_energy": "S 63%, Ba 27%"}, {"frequency_cm-1": 146, "symmetry": "B3u (∥ a)", "relative_intensity": 18, "raman_active": false, "kinetic_energy": "S 63%, Ba 19%, Si 18%", "motion": "shifts SiS₄ groups"}, {"frequency_cm-1": 152, "symmetry": "B1u (∥ c)", "relative_intensity": 2, "raman_active": false, "kinetic_energy": "S 65%, Ba 22%"}, {"frequency_cm-1": 156, "symmetry": "Ag", "relative_intensity": null, "raman_active": true, "kinetic_energy": "S 76%, Si 15%", "motion": "shifts SiS₄ groups"}, {"frequency_cm-1": 158, "symmetry": "B3u (∥ a)", "relative_intensity": 19, "raman_active": false, "kinetic_energy": "S 61%, Ba 22%, Si 17%", "motion": "shifts SiS₄ groups"}, {"frequency_cm-1": 168, "symmetry": "B2g", "relative_intensity": null, "raman_active": true, "kinetic_energy": "S 78%, Si 17%", "motion": "shifts SiS₄ groups"}, {"frequency_cm-1": 183, "symmetry": "B2u (∥ b)", "relative_intensity": 1, "raman_active": false, "kinetic_energy": "S 99%", "motion": "bends SiS₄ groups"}, {"frequency_cm-1": 184, "symmetry": "Au", "relative_intensity": null, "raman_active": false, "kinetic_energy": "S 98%", "motion": "bends SiS₄ groups"}, {"frequency_cm-1": 191, "symmetry": "B1g", "relative_intensity": null, "raman_active": true, "kinetic_energy": "S 99%", "motion": "bends SiS₄ groups"}, {"frequency_cm-1": 195, "symmetry": "B3g", "relative_intensity": null, "raman_active": true, "kinetic_energy": "S 99%", "motion": "bends SiS₄ groups"}, {"frequency_cm-1": 198, "symmetry": "Ag", "relative_intensity": null, "raman_active": true, "kinetic_energy": "S 89%", "motion": "bends SiS₄ groups"}, {"frequency_cm-1": 202, "symmetry": "B2g", "relative_intensity": null, "raman_active": true, "kinetic_energy": "S 93%", "motion": "bends SiS₄ groups"}, {"frequency_cm-1": 202, "symmetry": "B3u (∥ a)", "relative_intensity": 0, "raman_active": false, "kinetic_energy": "S 97%", "motion": "bends SiS₄ groups"}, {"frequency_cm-1": 211, "symmetry": "B1u (∥ c)", "relative_intensity": 0, "raman_active": false, "kinetic_energy": "S 97%", "motion": "bends SiS₄ groups"}, {"frequency_cm-1": 243, "symmetry": "Ag", "relative_intensity": null, "raman_active": true, "kinetic_energy": "S 82%, Si 18%", "motion": "bends SiS₄ groups"}, {"frequency_cm-1": 243, "symmetry": "B1g", "relative_intensity": null, "raman_active": true, "kinetic_energy": "S 79%, Si 20%", "motion": "bends SiS₄ groups"}, {"frequency_cm-1": 244, "symmetry": "Au", "relative_intensity": null, "raman_active": false, "kinetic_energy": "S 79%, Si 21%", "motion": "bends SiS₄ groups"}, {"frequency_cm-1": 244, "symmetry": "B3g", "relative_intensity": null, "raman_active": true, "kinetic_energy": "S 81%, Si 19%", "motion": "bends SiS₄ groups"}, {"frequency_cm-1": 245, "symmetry": "B2u (∥ b)", "relative_intensity": 5, "raman_active": false, "kinetic_energy": "S 79%, Si 21%", "motion": "bends SiS₄ groups"}, {"frequency_cm-1": 247, "symmetry": "B2g", "relative_intensity": null, "raman_active": true, "kinetic_energy": "S 79%, Si 19%", "motion": "bends SiS₄ groups"}, {"frequency_cm-1": 247, "symmetry": "B3u (∥ a)", "relative_intensity": 0, "raman_active": false, "kinetic_energy": "S 83%", "motion": "bends SiS₄ groups"}, {"frequency_cm-1": 248, "symmetry": "B1u (∥ c)", "relative_intensity": 3, "raman_active": false, "kinetic_energy": "S 78%, Si 21%", "motion": "bends SiS₄ groups"}, {"frequency_cm-1": 264, "symmetry": "B3u (∥ a)", "relative_intensity": 11, "raman_active": false, "kinetic_energy": "S 81%, Si 17%", "motion": "bends SiS₄ groups"}, {"frequency_cm-1": 264, "symmetry": "B1u (∥ c)", "relative_intensity": 0, "raman_active": false, "kinetic_energy": "S 83%", "motion": "bends SiS₄ groups"}, {"frequency_cm-1": 268, "symmetry": "B2g", "relative_intensity": null, "raman_active": true, "kinetic_energy": "S 89%", "motion": "bends SiS₄ groups"}, {"frequency_cm-1": 269, "symmetry": "Ag", "relative_intensity": null, "raman_active": true, "kinetic_energy": "S 86%", "motion": "bends SiS₄ groups"}, {"frequency_cm-1": 419, "symmetry": "B3u (∥ a)", "relative_intensity": 1, "raman_active": false, "kinetic_energy": "S 99%", "motion": "stretches Si–S symmetrically"}, {"frequency_cm-1": 421, "symmetry": "B2g", "relative_intensity": null, "raman_active": true, "kinetic_energy": "S 98%", "motion": "stretches Si–S symmetrically"}, {"frequency_cm-1": 422, "symmetry": "Ag", "relative_intensity": null, "raman_active": true, "kinetic_energy": "S 98%", "motion": "stretches Si–S symmetrically"}, {"frequency_cm-1": 423, "symmetry": "B1u (∥ c)", "relative_intensity": 0, "raman_active": false, "kinetic_energy": "S 99%", "motion": "stretches Si–S symmetrically"}, {"frequency_cm-1": 512, "symmetry": "Ag", "relative_intensity": null, "raman_active": true, "kinetic_energy": "Si 62%, S 38%", "motion": "stretches Si–S antisymmetrically"}, {"frequency_cm-1": 521, "symmetry": "B2g", "relative_intensity": null, "raman_active": true, "kinetic_energy": "Si 61%, S 39%", "motion": "stretches Si–S antisymmetrically"}, {"frequency_cm-1": 530, "symmetry": "B1u (∥ c)", "relative_intensity": 75, "raman_active": false, "kinetic_energy": "Si 62%, S 38%", "motion": "stretches Si–S antisymmetrically"}, {"frequency_cm-1": 536, "symmetry": "B3u (∥ a)", "relative_intensity": 97, "raman_active": false, "kinetic_energy": "Si 64%, S 36%", "motion": "stretches Si–S antisymmetrically"}, {"frequency_cm-1": 538, "symmetry": "B1g", "relative_intensity": null, "raman_active": true, "kinetic_energy": "Si 62%, S 38%", "motion": "stretches Si–S antisymmetrically"}, {"frequency_cm-1": 541, "symmetry": "B3g", "relative_intensity": null, "raman_active": true, "kinetic_energy": "Si 63%, S 37%", "motion": "stretches Si–S antisymmetrically"}, {"frequency_cm-1": 542, "symmetry": "Au", "relative_intensity": null, "raman_active": false, "kinetic_energy": "Si 63%, S 37%", "motion": "stretches Si–S antisymmetrically"}, {"frequency_cm-1": 542, "symmetry": "B2u (∥ b)", "relative_intensity": 100, "raman_active": false, "kinetic_energy": "Si 63%, S 37%", "motion": "stretches Si–S antisymmetrically"}, {"frequency_cm-1": 546, "symmetry": "Ag", "relative_intensity": null, "raman_active": true, "kinetic_energy": "Si 64%, S 36%", "motion": "stretches Si–S antisymmetrically"}, {"frequency_cm-1": 552, "symmetry": "B1u (∥ c)", "relative_intensity": 0, "raman_active": false, "kinetic_energy": "Si 64%, S 36%", "motion": "stretches Si–S antisymmetrically"}, {"frequency_cm-1": 554, "symmetry": "B2g", "relative_intensity": null, "raman_active": true, "kinetic_energy": "Si 63%, S 37%", "motion": "stretches Si–S antisymmetrically"}, {"frequency_cm-1": 558, "symmetry": "B3u (∥ a)", "relative_intensity": 0, "raman_active": false, "kinetic_energy": "Si 58%, S 42%", "motion": "stretches Si–S antisymmetrically"}]}, "ground_state": {"method": "r²SCAN+rVV10", "program": "dft", "energy_above_hull_meV_per_atom": 0, "magnetic_order": "none"}, "notes_on_the_results": {"notes": ["The second strongest line, at 536 cm⁻¹, is 97% as strong as the strongest, so a small error could make them change places.", "The Born charges, as means over directions and each element's atoms, are 2.80 for Ba, 2.73 for Si and −2.08 for S."]}, "run_times": {"this_property": ["r²SCAN+rVV10 finite-difference Γ-point phonons with their ground state (28 atoms, 18 k-points): 2.9 min on 16 vCPUs (AMD EPYC).", "r²SCAN DFPT permittivity and Born charges with their ground state (28 atoms, 18 k-points, 18-point k-mesh for the density and further k-points of its own for the field's response): 80 s on 16 vCPUs (AMD EPYC).", "Together these used 67 vCPU-minutes."]}}